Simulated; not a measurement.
{"formula": "Ca2Ta2O7", "space_group": "Fd-3m", "property": "core-level shift in X-ray photoemission", "of": {"line": "Ta 4f", "reference": "tantalum, in space group 229"}, "method": {"name": "r²SCAN without spin–orbit coupling, with a core electron taken out of one atom in a supercell of 88 atoms, and the valence electrons relaxed (ΔSCF). Our own script subtracts the reference crystal's result", "program": "VASP 6.6.1, with our DFT code and pydefect 0.10.1 for a charged supercell's images", "known_error": "In our tests on 16 lines of oxides with a gap, 11 shifts were 0.4 to 1.5 eV above the measured ones, by 1.1 on average, and the others, which were Ti's and those of the narrow-gap Bi₂O₂Se, were up to 0.8 below them."}, "notes": ["The hole leaves the supercell charged. The screening part includes a correction of +0.44 eV for its periodic images, with the electrons' permittivity of 4.5 that our DFT code gives in r²SCAN.", "Counted from the valence band's top, as the known error's measurements of such crystals are too, a shift tells as much of that top as of the atom's charge. Counted from the Fermi level, as most spectra are, the line would lie higher by up to that top's real distance from the conduction band. The top is r²SCAN's, whose error differs between kinds of state, so a small shift between two crystals with unlike tops may be the functional's.", "A positive shift is a higher binding energy than the reference's. The initial-state part is from the level's depth in the ground state, and the screening part is positive where the hole is screened less well than in the reference. Satellites, vibrations and surfaces are left out.", "The level's depth is from the crystal's own cell, and the screening part from two runs of the supercell with the same settings, with the hole and without. There the hole's atom is a species of its own, and the others may have softer PAW files.", "The reference was calculated at its measured structure.", "The remaining notes are on the crystal's structure and ground state.", "A real form can lie above another if it is made at high pressure or temperature. DFT can also misrank two forms, as r²SCAN puts rutile above anatase, and hcp Co above bcc.", "The gap in r²SCAN is typically 20 to 30% too narrow, by our tests."], "values": {"binding_energy_from_the_valence_band_top_eV": 24.86, "binding_energy_shift_eV": 3.26, "initial_state_part_eV": 1.44, "screening_part_eV": 1.82, "counted_from": "the valence band's top", "reference_counted_from": "the Fermi level"}, "structure": {"origin_choice": 2, "cell": {"a": 10.432}, "sites": [["Ca", "16c", 0, 0, 0], ["Ta", "16d", 0.5, 0.5, 0.5], ["O", "8a", 0.125, 0.125, 0.125], ["O", "48f", 0.4326, 0.125, 0.125]], "relaxed_in": "r²SCAN", "starting_structure": "a measured one from the Crystallography Open Database"}, "ground_state": {"method": "r²SCAN", "program": "our DFT code", "energy_above_hull_meV_per_atom": 15, "magnetic_order": "none"}, "notes_on_the_results": {"notes": ["The remaining notes are on the crystal's structure and ground state.", "The crystal lies 15 meV per atom above another structure of this formula, one built by analogy with a form of Ca₂Nb₂O₇, in space group P2_1."]}, "run_times": {"this_property": ["Our DFT code, r²SCAN DFPT permittivity and Born charges with their ground state (22 atoms, 4×4×4 k-mesh, 4×4×4 k-mesh for the density and further k-points of its own for the field's response): 18 s on 16 vCPUs (AMD EPYC).", "pydefect, image-charge correction: 2 s on 4 vCPUs (AMD EPYC).", "Its runs, timed or not, include those on its reference."]}}